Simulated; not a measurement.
{"formula": "MoPt12Ga3", "space_group": "P4/mmm", "property": "plasma frequency and Fermi velocity", "method": {"name": "r²SCAN", "program": "The DFT code and BoltzTraP2 26.3.1", "known_error": "In our tests on 28 metals, its plasma frequencies missed the measured ones by 13% in the median and were mostly too high, most of all in the magnets Fe and FeSn, at 1.7 and 2.6 times the measured."}, "notes": ["BoltzTraP2 interpolated the bands from 588 irreducible k-points. The sums over the Fermi surface are at 300 K, without spin–orbit coupling. The plasma frequency is Drude's, unscreened. All electrons are taken to have one mean free path λ, which isn't calculated. Correlations that make electrons heavier are left out.", "These are the figures of the magnetic order that is given, and can change much with that order.", "The remaining notes are on the crystal's structure and ground state.", "r²SCAN can give a metal moments that are too large, or that the real one lacks, and can choose the wrong order."], "caution": "The crystal's structure or ground state is in some doubt; see the notes after the results.", "values": {"plasma_frequency_eV": 2.89, "rms_fermi_velocity_1e5_m_per_s": 2.95, "resistivity_times_mean_free_path_1e-16_ohm_m2": 19.0, "lowest_plasma_frequency_eV": 2.11, "highest_plasma_frequency_eV": 3.21, "resistivity_times_mean_free_path_along_best_axis_1e-16_ohm_m2": 15.8, "resistivity_times_mean_free_path_along_worst_axis_1e-16_ohm_m2": 32.5, "spin_polarisation_of_current_percent": 16}, "structure": {"cell": {"a": 3.921, "c": 15.661}, "sites": [["Mo", "1a", 0, 0, 0], ["Pt", "1c", 0.5, 0.5, 0], ["Pt", "1d", 0.5, 0.5, 0.5], ["Pt", "2h", 0.5, 0.5, 0.2486], ["Pt", "4i", 0, 0.5, 0.1229], ["Pt", "4i", 0, 0.5, 0.3755], ["Ga", "1b", 0, 0, 0.5], ["Ga", "2g", 0, 0, 0.2584]], "relaxed_in": "r²SCAN", "starting_structure": "a calculated one from the Alexandria database"}, "ground_state": {"method": "r²SCAN", "program": "dft", "energy_above_hull_meV_per_atom": 17, "magnetic_order": "ferromagnetic", "kind_of_order_is_decided_in_this_method": false}, "notes_on_the_results": {"notes": ["The plasma frequency is 3.21 eV in the ab plane and 2.11 along c, with a root mean square of 2.89.", "The resistivity times λ is 15.8 × 10⁻¹⁶ Ω m² in the ab plane and 32.5 along c, with a harmonic mean of 19.0.", "The mean plasma frequency is 2.19 eV for the majority spin and 1.87 eV for the minority spin, which add in squares. In these sums the two spins have 0.29 and 0.26 states per eV and atom, with root-mean-square velocities of 3.09 and 2.79 × 10⁵ m/s. With one relaxation time, the current's spin polarisation is 16%, in favour of the majority spin.", "The remaining notes are on the crystal's structure and ground state.", "The magnetic order is undecided, since the lowest states are too close to rank with confidence."]}, "run_times": {"this_property": ["r²SCAN single point with band energies, 8 runs (16 atoms, 1,152 k-points, spin-polarised): from 65 s (bands at 44 k-points) to 2.9 min (bands at 320 k-points) on 16 vCPUs (Intel Xeon), summing to 15 min.", "BoltzTraP2, band interpolation and Boltzmann transport, 4 runs (16 atoms): from 5 s (24 bands, 98 irreducible k-points) to 8 s (26 bands, 588 irreducible k-points) on 4 vCPUs (AMD EPYC), summing to 27 s.", "Together these used 4.2 vCPU-hours."]}}